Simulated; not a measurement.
{"formula": "SrMgIr2Si", "space_group": "P4/nmm", "property": "electric field gradients and quadrupole couplings", "method": {"name": "r²SCAN", "program": "dft", "known_error": "These runs use's own PAW data, which differ from the ground state's."}, "notes": ["The gradients are for atoms at rest. Vzz is the tensor's principal value of largest size. A coupling is the size of eQVzz/h, for the isotope's tabulated quadrupole moment Q (Stone, IAEA, INDC(NDS)-0833, 2021). A site's number counts its element's sites in the structure's order.", "Spin–orbit coupling is left out, which can move the gradients at and beside Ir. In our tests it moved some heavy elements' by next to nothing, and Bi's in Bi₂Se₃ by over half."], "caution": "Some of these results are doubtful; see the notes after them.", "values": {"sites": {"Sr": {"Vzz_1e21_V_per_m2": 2.7, "asymmetry": 0.0, "isotope": "87Sr", "quadrupole_coupling_size_MHz": 19.9, "highest_NQR_line_MHz": 3.32}, "Mg": {"Vzz_1e21_V_per_m2": 0.26, "asymmetry": 0.0, "isotope": "25Mg", "quadrupole_coupling_size_MHz": 1.25, "highest_NQR_line_MHz": 0.376}, "Ir1": {"Vzz_1e21_V_per_m2": 17.3, "asymmetry": 0.0, "Vzz_axis": "along c", "isotope": "191Ir", "quadrupole_coupling_size_MHz": 342, "highest_NQR_line_MHz": 171}, "Ir2": {"Vzz_1e21_V_per_m2": -26.5, "asymmetry": 0.0, "Vzz_axis": "along c (towards a neighbouring Si)", "isotope": "191Ir", "quadrupole_coupling_size_MHz": 524, "highest_NQR_line_MHz": 262}, "Si": {"Vzz_1e21_V_per_m2": -2.15, "asymmetry": 0.0}}}, "structure": {"origin_choice": 2, "cell": {"a": 4.197, "c": 10.661}, "sites": [["Sr", "2c", 0.25, 0.25, 0.2554], ["Mg", "2a", 0.75, 0.25, 0], ["Ir", "2b", 0.75, 0.25, 0.5], ["Ir", "2c", 0.25, 0.25, 0.8372], ["Si", "2c", 0.25, 0.25, 0.6133]], "relaxed_in": "r²SCAN", "starting_structure": "a guess, made by putting other elements into another crystal's structure, and relaxing or resizing it with learned potentials"}, "ground_state": {"method": "r²SCAN", "program": "dft", "energy_above_hull_meV_per_atom": 0, "magnetic_order": "none"}, "notes_on_the_results": {"notes": ["By Löwdin's projections in the DFT code, Ir1's d orbitals hold 8.13 electrons, and dxy + dx²−y² − (dxz + dyz)/2 − dz² is −0.27, with z along the axis of Vzz; Ir2's d orbitals hold 8.56 electrons, and dxy + dx²−y² − (dxz + dyz)/2 − dz² is +0.20, with z along the axis of Vzz. These counts move charge from anions to cations, so they compare only between sites with like neighbours, and to about 0.03 electron. A positive imbalance makes Vzz more positive, but uneven p orbitals, which aren't counted, often outweigh it.", "The gradient at Ir1 and Ir2 is less sure than the known error says.", "At Sr, Mg and Si, a coarser mesh of k-points may change the gradient by up to a quarter, or by 0.04 × 10²¹ V/m² where it is small."]}, "run_times": {"this_property": ["r²SCAN single point with electric field gradients (10 atoms, 2,250 k-points): 88 s on 4 vCPUs (Intel Xeon).", "r²SCAN single point with electric field gradients on a coarser k-mesh as a check (10 atoms, 968 k-points): 65 s on 4 vCPUs (Intel Xeon).", "r²SCAN single point (10 atoms, 486 k-points): 19 s on 4 vCPUs (AMD EPYC).", "Together these used 11 vCPU-minutes."]}}